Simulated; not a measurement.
{"material": "amorphous Ga₀.₉Si₀.₁O₁.₅₅ on SiGe", "family": "amorphous insulators on silicon, germanium and other cubic channels", "design": {"channel": "SiGe", "host": "Ga", "guest": "Si", "share": 0.1, "nitrogen": 0}, "what": "one periodic stack of amorphous Ga₀.₉Si₀.₁O₁.₅₅ and SiGe(001), with two interfaces", "formula": "Ga50Ge44O103Si50", "method": "A stack is periodic, with two abrupt interfaces on SiGe(001), and has no native oxide, interlayer, hydrogen or fixed charge. The insulator has just enough extra anions to take the electrons of the faces' cut bonds. The channel is an unstrained, ordered cell of eight atoms, and not a random alloy. The insulator was melted and quenched between the faces by the learned potential PET-MAD, with every mass set to 25 u, under restraints that keep the channel whole, its back bonds free of anions, the anions apart and the film unpolarised. Then r²SCAN relaxed it for up to about eight steps at one k-point, with the channel's inner planes held, and lined up the two sides by the potentials at their atoms. The insulator's edges are medians over 6 cells of the glass alone, which PET-MAD quenched and r²SCAN relaxed. They are from PBE0 with 1/ε∞ of exact exchange, in one snapshot of PET-MAD's zero-point and 300 K vibrations. The channel's edges are HSE06's at r²SCAN's lattice, with the valence edge raised as spin–orbit coupling raises r²SCAN's. The code is our DFT code, but for the channel's lattice and spin–orbit shift and the glass's ε∞, which are VASP's.", "check_against_measurements": {"summary": "This method failed its check, against internal photoemission from one group on 12 channels and photoemission from seven groups on silicon. Between channels, a change in the insulator's conduction edge over the channel's valence edge was 0.68 eV off (root mean square), where 0.5 was allowed and predicting no change gives 0.70. A change of insulator was 0.69 eV off for electrons, against 0.64, and 0.87 for holes, against 0.92. Without silica, both were about twice as far off as predicting no change. Against internal photoemission, the conduction edges of insulators other than silica lay 0.5 eV too low on silicon, on average, and 0.5 eV too high on germanium. Barriers for holes were 0.7 eV too high on average, and Al₂O₃'s and HfO₂'s on silicon 0.9 to 2.3 eV too high. Nine of the alloy channels weren't compared, SiGe among them. The channel's gap, which the barrier for electrons subtracts, is unchecked, as are the density, the permittivity and the bonds.", "properties": {}}, "caveats": ["The potential feels no long-range field, and it sets where the ions near the interface end up, and so the interface's dipole. Melting eight pairs again in r²SCAN moved their mean barriers by up to 0.7 eV, and the standard errors leave that out.", "A stack has a gap if r²SCAN gives it over 0.3 eV at its one k-point. The others are averaged in, and the mean is unsound if they are the majority.", "By our own rule, a cell is partly crystallised if its cations' strongest Bragg peak is over half a perfect crystal's. Glassy ones have 0.15 to 0.4 of it, and some lie between.", "The hybrid's gaps of these glasses can miss those of real films by about 2 eV either way. Silica's is 9.9 eV against a measured 8.9 (Afanas'ev and Stesmans, 2000)."], "this_stack": {"electron_barrier_ev": null, "hole_barrier_ev": null, "r2scan_gap_at_one_k_point_ev": 0.055}, "mean_of_all_stacks": {"electron_barrier_ev": null, "hole_barrier_ev": null, "percent_with_a_gap": 30.0}, "partly_crystallised": false, "strongest_bragg_peak_of_the_cations": 0.206, "mean_atom_of_the_channel_faces": {"bonds_to_insulator_anions": 2.125, "bonds_to_insulator_cations": 0.0, "bonds_along_the_face": 0.0, "share_with_under_four_bonds": 0.0}, "largest_force_left_ev_angstrom": 0.122, "quench_ps": 14.7, "structure_from_learned_potential": {"lattice_angstrom": [[11.106, 0.0, 0.0], [0.0, 11.106, 0.0], [0.0, 0.0, 33.671]], "sites_fractional": [["Si", 0.9741, 0.9919, 0.4158], ["Ge", 0.2725, 0.281, 0.4146], ["Si", 0.0232, 0.4982, 0.4068], ["Ge", 0.2158, 0.7334, 0.4174], ["Si", 0.5182, 0.0021, 0.4155], ["Ge", 0.7132, 0.2223, 0.413], ["Si", 0.4599, 0.5006, 0.4328], ["Ge", 0.7752, 0.7769, 0.4129], ["Si", 0.133, 0.3721, 0.3661], ["Ge", 0.3774, 0.1161, 0.3759], ["Si", 0.1087, 0.8771, 0.3741], ["Ge", 0.3857, 0.6291, 0.3783], ["Si", 0.6091, 0.3719, 0.3725], ["Ge", 0.8733, 0.1273, 0.3718], ["Si", 0.6251, 0.8764, 0.3711], ["Ge", 0.8825, 0.6245, 0.3724], ["Si", 0.0021, 0.2473, 0.3298], ["Ge", 0.2436, 0.9981, 0.333], ["Si", 0.0015, 0.7496, 0.3299], ["Ge", 0.2571, 0.5088, 0.3305], ["Si", 0.4977, 0.2444, 0.3308], ["Ge", 0.7477, 0.0021, 0.3296], ["Si", 0.504, 0.7488, 0.332], ["Ge", 0.7445, 0.4969, 0.3325], ["Si", 0.1223, 0.125, 0.2886], ["Ge", 0.3778, 0.375, 0.2886], ["Si", 0.1223, 0.625, 0.2886], ["Ge", 0.3778, 0.875, 0.2886], ["Si", 0.6223, 0.125, 0.2886], ["Ge", 0.8778, 0.375, 0.2886], ["Si", 0.6223, 0.625, 0.2886], ["Ge", 0.8778, 0.875, 0.2886], ["Si", 0.0027, 0.0, 0.2474], ["Ge", 0.2472, 0.25, 0.2474], ["Si", 0.0027, 0.5, 0.2474], ["Ge", 0.2472, 0.75, 0.2474], ["Si", 0.5027, 0.0, 0.2474], ["Ge", 0.7472, 0.25, 0.2474], ["Si", 0.5027, 0.5, 0.2474], ["Ge", 0.7472, 0.75, 0.2474], ["Si", 0.1223, 0.375, 0.2062], ["Ge", 0.3778, 0.125, 0.2062], ["Si", 0.1223, 0.875, 0.2062], ["Ge", 0.3778, 0.625, 0.2062], ["Si", 0.6223, 0.375, 0.2062], ["Ge", 0.8778, 0.125, 0.2062], ["Si", 0.6223, 0.875, 0.2062], ["Ge", 0.8778, 0.625, 0.2062], ["Si", 0.0027, 0.25, 0.1649], ["Ge", 0.2472, 0.0, 0.1649], ["Si", 0.0027, 0.75, 0.1649], ["Ge", 0.2472, 0.5, 0.1649], ["Si", 0.5027, 0.25, 0.1649], ["Ge", 0.7472, 0.0, 0.1649], ["Si", 0.5027, 0.75, 0.1649], ["Ge", 0.7472, 0.5, 0.1649], ["Si", 0.1223, 0.125, 0.1237], ["Ge", 0.3778, 0.375, 0.1237], ["Si", 0.1223, 0.625, 0.1237], ["Ge", 0.3778, 0.875, 0.1237], ["Si", 0.6223, 0.125, 0.1237], ["Ge", 0.8778, 0.375, 0.1237], ["Si", 0.6223, 0.625, 0.1237], ["Ge", 0.8778, 0.875, 0.1237], ["Si", 0.0024, 0.0006, 0.0802], ["Ge", 0.2465, 0.2496, 0.0822], ["Si", 0.001, 0.5064, 0.0833], ["Ge", 0.2399, 0.7506, 0.0826], ["Si", 0.5066, 0.0042, 0.0824], ["Ge", 0.7477, 0.2439, 0.0799], ["Si", 0.504, 0.5004, 0.0825], ["Ge", 0.7462, 0.7494, 0.0823], ["Si", 0.1213, 0.3816, 0.0435], ["Ge", 0.388, 0.1343, 0.0413], ["Si", 0.1142, 0.8672, 0.0381], ["Ge", 0.375, 0.6282, 0.0446], ["Si", 0.6204, 0.3748, 0.0401], ["Ge", 0.8837, 0.1245, 0.0359], ["Si", 0.6262, 0.8804, 0.0413], ["Ge", 0.8912, 0.6421, 0.0415], ["Si", 0.9934, 0.2791, 0.0002], ["Ge", 0.2821, 0.9751, 0.0065], ["Si", 0.9862, 0.7767, 0.984], ["Ge", 0.2594, 0.4943, 0.0014], ["Si", 0.4736, 0.2846, 0.9973], ["Ge", 0.7657, 0.9804, 0.9934], ["Si", 0.4832, 0.7671, 0.0064], ["Ge", 0.7798, 0.4825, 0.0061], ["O", 0.361, 0.5627, 0.8309], ["O", 0.9803, 0.4516, 0.5793], ["O", 0.2835, 0.5533, 0.6261], ["Ga", 0.7218, 0.9862, 0.5445], ["O", 0.768, 0.2487, 0.4613], ["O", 0.2167, 0.5475, 0.954], ["O", 0.4324, 0.7204, 0.7523], ["Ga", 0.9156, 0.5643, 0.5417], ["O", 0.9173, 0.8094, 0.6838], ["Ga", 0.7158, 0.0242, 0.8964], ["O", 0.1127, 0.1333, 0.5362], ["O", 0.4792, 0.0883, 0.6071], ["O", 0.6565, 0.3607, 0.8234], ["Si", 0.0086, 0.7083, 0.6993], ["Ga", 0.0762, 0.889, 0.8003], ["Ga", 0.8366, 0.565, 0.9165], ["O", 0.0184, 0.0288, 0.8275], ["O", 0.4705, 0.682, 0.9027], ["Ga", 0.7785, 0.5779, 0.7102], ["O", 0.3809, 0.7762, 0.5253], ["O", 0.6231, 0.6235, 0.8281], ["Ga", 0.8418, 0.2896, 0.8526], ["O", 0.2814, 0.0089, 0.7291], ["Ga", 0.8253, 0.185, 0.6103], ["Ga", 0.692, 0.592, 0.4816], ["Si", 0.2326, 0.6511, 0.6583], ["O", 0.8724, 0.9843, 0.8887], ["Si", 0.981, 0.0658, 0.8731], ["Ga", 0.3233, 0.2106, 0.8416], ["O", 0.7518, 0.8327, 0.5658], ["O", 0.1145, 0.8955, 0.5354], ["O", 0.7299, 0.5168, 0.9565], ["O", 0.2924, 0.2458, 0.8979], ["O", 0.1669, 0.6966, 0.571], ["Ga", 0.0532, 0.2929, 0.5619], ["O", 0.3785, 0.5175, 0.556], ["O", 0.4521, 0.4926, 0.7634], ["Si", 0.6058, 0.2277, 0.8328], ["Ga", 0.4564, 0.5206, 0.62], ["Ga", 0.1408, 0.7323, 0.515], ["O", 0.9735, 0.612, 0.8902], ["O", 0.0683, 0.0179, 0.6686], ["Ga", 0.4776, 0.5724, 0.7153], ["Ga", 0.6626, 0.6868, 0.5745], ["O", 0.7054, 0.1713, 0.8648], ["O", 0.0244, 0.5237, 0.8198], ["Si", 0.0468, 0.637, 0.8482], ["O", 0.4122, 0.3699, 0.4191], ["Ga", 0.1315, 0.9631, 0.7161], ["Ga", 0.4352, 0.6273, 0.5184], ["O", 0.9454, 0.2694, 0.5186], ["O", 0.6932, 0.028, 0.9499], ["O", 0.3057, 0.8619, 0.8878], ["Ga", 0.4276, 0.9328, 0.8572], ["O", 0.1068, 0.045, 0.8992], ["Ga", 0.4319, 0.9177, 0.5039], ["O", 0.1755, 0.6496, 0.8756], ["O", 0.4692, 0.2543, 0.5305], ["O", 0.7896, 0.1532, 0.7316], ["Ga", 0.3379, 0.6892, 0.869], ["O", 0.2347, 0.7909, 0.6453], ["O", 0.7968, 0.5892, 0.5803], ["Ga", 0.1786, 0.1717, 0.9298], ["Ga", 0.8544, 0.482, 0.6185], ["O", 0.3449, 0.0473, 0.8269], ["O", 0.9809, 0.3786, 0.7416], ["O", 0.5997, 0.6291, 0.5257], ["Ga", 0.1461, 0.1211, 0.6319], ["O", 0.7748, 0.3357, 0.6335], ["Ga", 0.8372, 0.3076, 0.748], ["Ga", 0.155, 0.8368, 0.6007], ["Ga", 0.256, 0.7114, 0.7472], ["O", 0.2019, 0.0034, 0.5945], ["O", 0.7748, 0.976, 0.7963], ["O", 0.9348, 0.6294, 0.7341], ["O", 0.0173, 0.9794, 0.7564], ["O", 0.5096, 0.9273, 0.7742], ["O", 0.0265, 0.0671, 0.4532], ["O", 0.2147, 0.3235, 0.4625], ["O", 0.0164, 0.7625, 0.8272], ["O", 0.5592, 0.6762, 0.9795], ["O", 0.2616, 0.3103, 0.806], ["Ga", 0.653, 0.4856, 0.8591], ["O", 0.9999, 0.1989, 0.6066], ["Ga", 0.9239, 0.8493, 0.552], ["O", 0.5677, 0.9974, 0.5274], ["O", 0.9718, 0.4215, 0.443], ["O", 0.1434, 0.5507, 0.5158], ["O", 0.5424, 0.4495, 0.9023], ["O", 0.8407, 0.5743, 0.6616], ["O", 0.4825, 0.2369, 0.8601], ["Ga", 0.4272, 0.2052, 0.6389], ["O", 0.321, 0.6345, 0.6972], ["O", 0.4482, 0.7801, 0.834], ["O", 0.5824, 0.2096, 0.6749], ["Ga", 0.3749, 0.3452, 0.5597], ["O", 0.8876, 0.3722, 0.9878], ["O", 0.0911, 0.6213, 0.6707], ["O", 0.8175, 0.4994, 0.5025], ["O", 0.1004, 0.8021, 0.947], ["O", 0.9661, 0.7134, 0.5244], ["O", 0.6466, 0.9592, 0.716], ["O", 0.5948, 0.5036, 0.4494], ["O", 0.7299, 0.4157, 0.7209], ["Si", 0.1963, 0.0162, 0.5447], ["O", 0.4577, 0.9258, 0.4507], ["Ga", 0.4554, 0.308, 0.9107], ["O", 0.4488, 0.3536, 0.6105], ["O", 0.9628, 0.6413, 0.9631], ["Ga", 0.1025, 0.6348, 0.9292], ["Ga", 0.6457, 0.0307, 0.7704], ["Ga", 0.0301, 0.5121, 0.7654], ["Ga", 0.4817, 0.6305, 0.799], ["Ga", 0.8989, 0.0734, 0.7837], ["O", 0.8782, 0.8712, 0.9773], ["O", 0.8794, 0.89, 0.4304], ["Ga", 0.6501, 0.3621, 0.674], ["O", 0.3233, 0.0251, 0.5243], ["O", 0.7026, 0.6569, 0.8992], ["O", 0.2038, 0.7762, 0.4671], ["O", 0.1189, 0.7855, 0.7227], ["O", 0.7275, 0.7344, 0.4604], ["Ga", 0.9293, 0.9358, 0.6502], ["O", 0.248, 0.0353, 0.9568], ["Ga", 0.5786, 0.5903, 0.9345], ["O", 0.8105, 0.0557, 0.648], ["O", 0.2061, 0.3616, 0.5682], ["O", 0.5721, 0.1596, 0.793], ["O", 0.3686, 0.3817, 0.9844], ["Ga", 0.5666, 0.8208, 0.7339], ["O", 0.9861, 0.869, 0.6036], ["O", 0.0762, 0.2392, 0.9633], ["O", 0.8044, 0.4355, 0.8783], ["O", 0.2691, 0.2021, 0.653], ["O", 0.6349, 0.6679, 0.7225], ["Ga", 0.8701, 0.3589, 0.4788], ["O", 0.7166, 0.1334, 0.5722], ["O", 0.5273, 0.4788, 0.6726], ["Ga", 0.7002, 0.0929, 0.6882], ["O", 0.3728, 0.5452, 0.4716], ["Ga", 0.9786, 0.1094, 0.5023], ["O", 0.8651, 0.2366, 0.7995], ["Ga", 0.5309, 0.1328, 0.5591], ["Ga", 0.5924, 0.7477, 0.8684], ["Ga", 0.2103, 0.535, 0.5706], ["O", 0.5493, 0.6513, 0.6109], ["Ga", 0.1936, 0.9152, 0.9219], ["O", 0.5137, 0.2325, 0.9543], ["Ga", 0.305, 0.4584, 0.7909], ["O", 0.1946, 0.5606, 0.7639], ["O", 0.2357, 0.8382, 0.7889], ["Ga", 0.3457, 0.9656, 0.7756], ["O", 0.8797, 0.9924, 0.5259], ["O", 0.136, 0.5784, 0.4287], ["Ga", 0.2073, 0.4834, 0.4713], ["O", 0.3842, 0.8609, 0.9873], ["O", 0.6161, 0.1022, 0.4293], ["O", 0.5908, 0.9224, 0.8749], ["O", 0.9621, 0.2093, 0.8778]]}, "structure_after_r2scan": {"lattice_angstrom": [[11.106, 0.0, 0.0], [0.0, 11.106, 0.0], [0.0, 0.0, 33.671]], "sites_fractional": [["Si", 0.9751, 0.9923, 0.4146], ["Ge", 0.2774, 0.288, 0.4119], ["Si", 0.0261, 0.4987, 0.4064], ["Ge", 0.2149, 0.7351, 0.4154], ["Si", 0.5197, 0.0046, 0.4141], ["Ge", 0.7164, 0.2237, 0.412], ["Si", 0.4623, 0.5078, 0.4299], ["Ge", 0.7742, 0.7791, 0.4119], ["Si", 0.133, 0.3734, 0.3652], ["Ge", 0.3762, 0.118, 0.3762], ["Si", 0.1103, 0.8785, 0.3728], ["Ge", 0.3848, 0.6346, 0.377], ["Si", 0.6199, 0.3661, 0.3687], ["Ge", 0.8757, 0.1289, 0.3709], ["Si", 0.6259, 0.8771, 0.3706], ["Ge", 0.8832, 0.6258, 0.3736], ["Si", 0.0027, 0.2489, 0.329], ["Ge", 0.2452, 0.9993, 0.3322], ["Si", 0.0007, 0.7495, 0.3298], ["Ge", 0.2575, 0.5102, 0.33], ["Si", 0.4962, 0.2433, 0.3303], ["Ge", 0.7486, 0.0022, 0.3291], ["Si", 0.505, 0.7512, 0.331], ["Ge", 0.7482, 0.5001, 0.3318], ["Si", 0.1223, 0.125, 0.2886], ["Ge", 0.3778, 0.375, 0.2886], ["Si", 0.1223, 0.625, 0.2886], ["Ge", 0.3778, 0.875, 0.2886], ["Si", 0.6223, 0.125, 0.2886], ["Ge", 0.8778, 0.375, 0.2886], ["Si", 0.6223, 0.625, 0.2886], ["Ge", 0.8778, 0.875, 0.2886], ["Si", 0.0027, 0.0, 0.2474], ["Ge", 0.2472, 0.25, 0.2474], ["Si", 0.0027, 0.5, 0.2474], ["Ge", 0.2472, 0.75, 0.2474], ["Si", 0.5027, 0.0, 0.2474], ["Ge", 0.7472, 0.25, 0.2474], ["Si", 0.5027, 0.5, 0.2474], ["Ge", 0.7472, 0.75, 0.2474], ["Si", 0.1223, 0.375, 0.2062], ["Ge", 0.3778, 0.125, 0.2062], ["Si", 0.1223, 0.875, 0.2062], ["Ge", 0.3778, 0.625, 0.2062], ["Si", 0.6223, 0.375, 0.2062], ["Ge", 0.8778, 0.125, 0.2062], ["Si", 0.6223, 0.875, 0.2062], ["Ge", 0.8778, 0.625, 0.2062], ["Si", 0.0027, 0.25, 0.1649], ["Ge", 0.2472, 0.0, 0.1649], ["Si", 0.0027, 0.75, 0.1649], ["Ge", 0.2472, 0.5, 0.1649], ["Si", 0.5027, 0.25, 0.1649], ["Ge", 0.7472, 0.0, 0.1649], ["Si", 0.5027, 0.75, 0.1649], ["Ge", 0.7472, 0.5, 0.1649], ["Si", 0.1223, 0.125, 0.1237], ["Ge", 0.3778, 0.375, 0.1237], ["Si", 0.1223, 0.625, 0.1237], ["Ge", 0.3778, 0.875, 0.1237], ["Si", 0.6223, 0.125, 0.1237], ["Ge", 0.8778, 0.375, 0.1237], ["Si", 0.6223, 0.625, 0.1237], ["Ge", 0.8778, 0.875, 0.1237], ["Si", 0.0023, 0.9997, 0.0801], ["Ge", 0.2464, 0.25, 0.0824], ["Si", 0.0007, 0.5062, 0.0831], ["Ge", 0.2399, 0.7499, 0.0824], ["Si", 0.5063, 0.0045, 0.0825], ["Ge", 0.7479, 0.2431, 0.0801], ["Si", 0.5028, 0.5002, 0.0825], ["Ge", 0.7455, 0.7496, 0.0827], ["Si", 0.1209, 0.3805, 0.0431], ["Ge", 0.3861, 0.1338, 0.041], ["Si", 0.1134, 0.8659, 0.0375], ["Ge", 0.374, 0.6263, 0.0436], ["Si", 0.6181, 0.3723, 0.0402], ["Ge", 0.8825, 0.1231, 0.0355], ["Si", 0.6244, 0.8789, 0.0415], ["Ge", 0.8857, 0.6379, 0.0409], ["Si", 0.9916, 0.2788, 0.0003], ["Ge", 0.2812, 0.973, 0.0072], ["Si", 0.9787, 0.7674, 0.9866], ["Ge", 0.2584, 0.4906, 0.0003], ["Si", 0.4731, 0.2813, 0.9971], ["Ge", 0.7651, 0.9755, 0.9942], ["Si", 0.4819, 0.7675, 0.0062], ["Ge", 0.7766, 0.4776, 0.006], ["O", 0.3583, 0.563, 0.8307], ["O", 0.9807, 0.4537, 0.5774], ["O", 0.2855, 0.556, 0.6251], ["Ga", 0.7235, 0.9843, 0.5439], ["O", 0.768, 0.2545, 0.46], ["O", 0.2118, 0.5415, 0.9528], ["O", 0.4312, 0.7208, 0.753], ["Ga", 0.9152, 0.5672, 0.5405], ["O", 0.9206, 0.8096, 0.6821], ["Ga", 0.714, 0.0229, 0.8974], ["O", 0.1143, 0.1356, 0.5347], ["O", 0.4772, 0.0922, 0.6057], ["O", 0.6576, 0.3619, 0.8255], ["Si", 0.0126, 0.7111, 0.6989], ["Ga", 0.076, 0.8942, 0.8008], ["Ga", 0.8371, 0.5664, 0.9185], ["O", 0.0172, 0.032, 0.8275], ["O", 0.4677, 0.6789, 0.9026], ["Ga", 0.7802, 0.5811, 0.7101], ["O", 0.3772, 0.7764, 0.521], ["O", 0.6209, 0.6235, 0.8284], ["Ga", 0.8412, 0.2918, 0.8535], ["O", 0.2833, 0.0135, 0.73], ["Ga", 0.8266, 0.1856, 0.6103], ["Ga", 0.6923, 0.5953, 0.4795], ["Si", 0.2352, 0.6522, 0.6583], ["O", 0.8694, 0.9824, 0.8876], ["Si", 0.9785, 0.0652, 0.8734], ["Ga", 0.3217, 0.2099, 0.843], ["O", 0.7551, 0.8312, 0.564], ["O", 0.1135, 0.8987, 0.5329], ["O", 0.7252, 0.5138, 0.9567], ["O", 0.2894, 0.2426, 0.8987], ["O", 0.1732, 0.7016, 0.5698], ["Ga", 0.0542, 0.2956, 0.5615], ["O", 0.3799, 0.5174, 0.5539], ["O", 0.4529, 0.4927, 0.7633], ["Si", 0.6049, 0.2292, 0.8343], ["Ga", 0.4586, 0.5213, 0.6211], ["Ga", 0.1472, 0.7353, 0.5138], ["O", 0.9678, 0.6187, 0.889], ["O", 0.0729, 0.0183, 0.6678], ["Ga", 0.4794, 0.5745, 0.7159], ["Ga", 0.6642, 0.6874, 0.5733], ["O", 0.704, 0.1698, 0.8655], ["O", 0.021, 0.5279, 0.819], ["Si", 0.0439, 0.6402, 0.8479], ["O", 0.4166, 0.3774, 0.4147], ["Ga", 0.1343, 0.9673, 0.7165], ["Ga", 0.4368, 0.628, 0.5175], ["O", 0.9467, 0.271, 0.5176], ["O", 0.6936, 0.0254, 0.9507], ["O", 0.2998, 0.8597, 0.8886], ["Ga", 0.4239, 0.9307, 0.8595], ["O", 0.103, 0.0413, 0.8997], ["Ga", 0.4338, 0.921, 0.503], ["O", 0.1726, 0.6482, 0.8752], ["O", 0.4745, 0.2571, 0.5304], ["O", 0.8035, 0.1578, 0.7301], ["Ga", 0.3349, 0.6873, 0.8697], ["O", 0.2369, 0.7916, 0.6449], ["O", 0.7954, 0.5875, 0.5786], ["Ga", 0.176, 0.1676, 0.9307], ["Ga", 0.8544, 0.4826, 0.6175], ["O", 0.3447, 0.0468, 0.8285], ["O", 0.9849, 0.383, 0.7408], ["O", 0.601, 0.6322, 0.5237], ["Ga", 0.1481, 0.1233, 0.6314], ["O", 0.7739, 0.3369, 0.6314], ["Ga", 0.8423, 0.3114, 0.7483], ["Ga", 0.1573, 0.8383, 0.601], ["Ga", 0.2567, 0.7131, 0.7481], ["O", 0.2023, 0.004, 0.5931], ["O", 0.7773, 0.9788, 0.7953], ["O", 0.9383, 0.6318, 0.7331], ["O", 0.0189, 0.983, 0.7562], ["O", 0.5085, 0.9269, 0.7754], ["O", 0.0255, 0.0685, 0.4521], ["O", 0.2244, 0.3254, 0.4607], ["O", 0.0175, 0.7654, 0.8261], ["O", 0.5602, 0.6824, 0.9778], ["O", 0.2663, 0.3079, 0.8057], ["Ga", 0.6551, 0.4888, 0.861], ["O", 0.0028, 0.1996, 0.6057], ["Ga", 0.9294, 0.8515, 0.5504], ["O", 0.5689, 0.9978, 0.5271], ["O", 0.9795, 0.4196, 0.4429], ["O", 0.1531, 0.5561, 0.514], ["O", 0.5394, 0.4479, 0.9029], ["O", 0.8358, 0.5743, 0.6604], ["O", 0.4807, 0.2382, 0.8609], ["Ga", 0.4322, 0.2073, 0.6395], ["O", 0.3234, 0.6357, 0.6967], ["O", 0.4445, 0.7804, 0.8349], ["O", 0.585, 0.2124, 0.6742], ["Ga", 0.3768, 0.3462, 0.5593], ["O", 0.8862, 0.3713, 0.9866], ["O", 0.0935, 0.6225, 0.6702], ["O", 0.82, 0.5049, 0.4998], ["O", 0.0977, 0.7953, 0.9478], ["O", 0.9705, 0.7139, 0.5235], ["O", 0.6435, 0.9673, 0.7172], ["O", 0.5999, 0.511, 0.4443], ["O", 0.734, 0.4177, 0.7208], ["Si", 0.1962, 0.0175, 0.5435], ["O", 0.4599, 0.93, 0.4498], ["Ga", 0.4521, 0.3078, 0.912], ["O", 0.4496, 0.3562, 0.6099], ["O", 0.9549, 0.6358, 0.9611], ["Ga", 0.0985, 0.6327, 0.9288], ["Ga", 0.6424, 0.0294, 0.7725], ["Ga", 0.0332, 0.5153, 0.7652], ["Ga", 0.4802, 0.6315, 0.7997], ["Ga", 0.8992, 0.0786, 0.7828], ["O", 0.8743, 0.8651, 0.9771], ["O", 0.8772, 0.8934, 0.4284], ["Ga", 0.654, 0.3652, 0.6741], ["O", 0.3226, 0.0257, 0.5226], ["O", 0.6993, 0.65, 0.8987], ["O", 0.1952, 0.7823, 0.4642], ["O", 0.1227, 0.7887, 0.7216], ["O", 0.7256, 0.74, 0.4596], ["Ga", 0.9327, 0.938, 0.6497], ["O", 0.2442, 0.0321, 0.9573], ["Ga", 0.5751, 0.5869, 0.9352], ["O", 0.8129, 0.0566, 0.6476], ["O", 0.2073, 0.3649, 0.5665], ["O", 0.5742, 0.1625, 0.7938], ["O", 0.3706, 0.3805, 0.9826], ["Ga", 0.5659, 0.8233, 0.7339], ["O", 0.9887, 0.8714, 0.6024], ["O", 0.0711, 0.2382, 0.9624], ["O", 0.8063, 0.4358, 0.8797], ["O", 0.2718, 0.2053, 0.651], ["O", 0.635, 0.6694, 0.7217], ["Ga", 0.8726, 0.3616, 0.4782], ["O", 0.7187, 0.1324, 0.5712], ["O", 0.5294, 0.4818, 0.6724], ["Ga", 0.7049, 0.0965, 0.6895], ["O", 0.3782, 0.548, 0.4694], ["Ga", 0.9799, 0.1109, 0.5016], ["O", 0.8657, 0.2415, 0.7998], ["Ga", 0.5383, 0.1366, 0.559], ["Ga", 0.5902, 0.7467, 0.8691], ["Ga", 0.2148, 0.5387, 0.5698], ["O", 0.545, 0.6519, 0.6072], ["Ga", 0.1878, 0.9107, 0.9236], ["O", 0.5132, 0.2275, 0.9542], ["Ga", 0.3067, 0.4568, 0.791], ["O", 0.1972, 0.5603, 0.7632], ["O", 0.2345, 0.8415, 0.7887], ["Ga", 0.3456, 0.9685, 0.7769], ["O", 0.8801, 0.9932, 0.5241], ["O", 0.1416, 0.5777, 0.4267], ["Ga", 0.2136, 0.4844, 0.4702], ["O", 0.3819, 0.8598, 0.9867], ["O", 0.6178, 0.1052, 0.4274], ["O", 0.5888, 0.9207, 0.8759], ["O", 0.9606, 0.2085, 0.8778]]}, "definitions": "The barrier for holes is the channel's valence edge less the insulator's, and that for electrons is the insulator's conduction edge less the channel's. By our own rule, the glass's valence edge passes over one filled level for every 20 anions, which in oxides usually puts it 0.2 to 0.7 eV under the highest, and with nitrogen can put it further. Its conduction edge passes over up to as many empty levels that are spread over fewer than ten atoms.", "notes_on_the_results": {"why_null": "Most of this design's stacks have no gap, so charge can cross their interfaces and pin the line-up. The mean barriers are left null, as are those of each stack with no gap."}, "run_times": ["r²SCAN and HSE06 on the channel's crystal in our DFT code (8 atoms): 40 s on 16 vCPUs (AMD EPYC).", "melt, quench and vibrations of the glass with PET-MAD, 6 runs (125 atoms): 2,671 to 3,158 s each on 4 vCPUs (AMD EPYC).", "r²SCAN relaxation of the glass in our DFT code, 6 runs (125 atoms): 157 to 601 s each on 16 vCPUs (AMD EPYC, Intel Xeon).", "levels of the glass in our DFT code, once with HSE06 and twice with dielectric-dependent PBE0, 6 runs (125 atoms): 372 to 672 s each on 16 vCPUs (AMD EPYC).", "melt and quench of the insulator on the channel with PET-MAD, 10 runs (247 atoms): 687 to 1,580 s each on 16 vCPUs (AMD EPYC, Intel Xeon).", "r²SCAN relaxation of the stack in our DFT code, 10 runs (247 atoms): 205 to 634 s each on 16 vCPUs (AMD EPYC, Intel Xeon)."]}